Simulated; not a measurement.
{"formula": "Mg4RhIrIn2", "space_group": "P-6m2", "property": "plasma frequency and Fermi velocity", "method": {"name": "r²SCAN", "program": "The DFT code and BoltzTraP2 26.3.1", "known_error": "In our tests on 28 metals, its plasma frequencies missed the measured ones by 13% in the median and were mostly too high, most of all in the magnets Fe and FeSn, at 1.7 and 2.6 times the measured."}, "notes": ["BoltzTraP2 interpolated the bands from 120 irreducible k-points. The sums over the Fermi surface are at 300 K, without spin–orbit coupling. The plasma frequency is Drude's, unscreened. All electrons are taken to have one mean free path λ, which isn't calculated. Correlations that make electrons heavier are left out."], "values": {"plasma_frequency_eV": 5.29, "rms_fermi_velocity_1e5_m_per_s": 6.25, "resistivity_times_mean_free_path_1e-16_ohm_m2": 12.4, "lowest_plasma_frequency_eV": 4.52, "highest_plasma_frequency_eV": 5.63, "resistivity_times_mean_free_path_along_best_axis_1e-16_ohm_m2": 11.6, "resistivity_times_mean_free_path_along_worst_axis_1e-16_ohm_m2": 14.1}, "structure": {"cell": {"a": 4.625, "c": 8.297}, "sites": [["Mg", "2g", 0, 0, 0.329], ["Mg", "2h", "1/3", "2/3", 0.1736], ["Rh", "1a", 0, 0, 0], ["Ir", "1d", "1/3", "2/3", 0.5], ["In", "1e", "2/3", "1/3", 0], ["In", "1f", "2/3", "1/3", 0.5]], "relaxed_in": "r²SCAN", "starting_structure": "a calculated one from the Open Quantum Materials Database"}, "ground_state": {"method": "r²SCAN", "program": "dft", "energy_above_hull_meV_per_atom": 13, "magnetic_order": "none"}, "notes_on_the_results": {"notes": ["The plasma frequency is 5.63 eV in the ab plane and 4.52 along c, with a root mean square of 5.29. On their own k-mesh, these sums have 0.53 states per eV and atom at the Fermi level.", "The resistivity times λ is 11.6 × 10⁻¹⁶ Ω m² in the ab plane and 14.1 along c, with a harmonic mean of 12.4."]}, "run_times": {"this_property": ["r²SCAN single point with band energies, 2 runs (8 atoms, 405 k-points): 16 s (bands at 56 k-points) and 31 s (bands at 120 k-points) on 4 vCPUs (AMD EPYC).", "r²SCAN single point with band energies (8 atoms, 405 k-points, bands at 320 k-points): 17 s on 16 vCPUs (AMD EPYC).", "BoltzTraP2, band interpolation and Boltzmann transport, 2 runs (8 atoms, 5 bands): 9 s (56 irreducible k-points) and 11 s (120 irreducible k-points) on 4 vCPUs (AMD EPYC).", "Together these used 9.0 vCPU-minutes."]}}